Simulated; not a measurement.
{"material": "amorphous B₀.₉Ti₀.₁O₁.₅₅ on monolayer MoS₂", "family": "amorphous insulators on monolayer channels", "design": {"channel": "MoS2", "host": "B", "guest": "Ti", "share": 0.1, "nitrogen": 0}, "what": "one periodic stack of amorphous B₀.₉Ti₀.₁O₁.₅₅ and monolayer MoS₂, with two interfaces", "formula": "Mo12Ti5B50H8O89S24", "method": "A stack is periodic, with one perfect trigonal prismatic sheet of 12 formula units between the two faces of a film of the insulator. The film was melted and quenched alone by the learned potential PET-MAD, with every mass set to 25 u, and four hydrogens on each face, which extra anions balance (two H₂O in an oxide). Restraints kept it within 21 Å, the anions apart, and each hydrogen on an anion near its face. That potential, with D3's dispersion, laid the sheet on the film and set the stack's height. Then r²SCAN+rVV10 relaxed its atoms for up to about eight steps at Γ, and r²SCAN at one other k-point lined up the sheet and the film's middle by the potentials at their atoms. The insulator's edges are medians over 6 cells of the glass alone, which PET-MAD quenched and r²SCAN relaxed. They are from PBE0 with 1/ε∞ of exact exchange, in one snapshot of PET-MAD's zero-point and 300 K vibrations. The sheet is cut from the 2H crystal, as r²SCAN+rVV10 relaxes that. Its edges are the free sheet's in HSE06, each moved as spin–orbit coupling moves r²SCAN's. The code is our DFT code, but for the crystal, the spin–orbit shifts and the glass's ε∞, which are VASP's.", "check_against_measurements": {"summary": "This method failed its check, against 20 barriers for holes by photoemission on MoS₂ and WS₂ of one or more layers. A change of insulator was 1.31 eV off (root mean square), where 0.5 was allowed and predicting no change gives 1.28. The values were 1.0 eV off, and the worst, one each of TiO₂ and ZnO, 2.5 eV. Three changes of channel on silica were 0.95 eV off, against 0.57. Six conduction edges by internal photoemission were from 0.4 eV too low to 1.4 eV too high. These figures are from before hydrogen was tethered to the anions in the melt. The channel's gap, which the barrier for electrons subtracts, is unchecked, as are the density, the permittivity and the bonds.", "properties": {}}, "caveats": ["The barriers rest on the dipoles of the film's faces, which the potential and the assumed amount of hydrogen set, and the standard errors leave that out. The potential feels no long-range field, and nothing keeps a film unpolarised. So a stack's barriers are for the film's middle, between faces whose own can differ by 2 eV. An insulator that is grown on a sheet may meet it quite differently, and its screening of the sheet's gap isn't included.", "A stack has a gap if r²SCAN gives it over 0.3 eV at its one k-point. The others are averaged in, and the mean is unsound if they are the majority.", "By our own rule, a cell is partly crystallised if its cations' strongest Bragg peak is over half a perfect crystal's. Glassy ones have 0.15 to 0.4 of it, and some lie between.", "The hybrid's gaps of these glasses can miss those of real films by about 2 eV either way. Silica's is 9.9 eV against a measured 8.9 (Afanas'ev and Stesmans, 2000).", "The quick quench leaves defects in some films, such as molecules of water, or silicon with under four anions."], "this_stack": {"electron_barrier_ev": 2.694, "hole_barrier_ev": 3.891, "r2scan_gap_at_one_k_point_ev": 2.132}, "mean_of_all_stacks": {"electron_barrier_ev": 2.406, "hole_barrier_ev": 4.178, "percent_with_a_gap": 93.75}, "partly_crystallised": false, "strongest_bragg_peak_of_the_cations": 0.138, "closest_pair_across_without_hydrogen": {"atoms": "S–O", "angstrom": 3.11}, "hydrogens_on_no_anion": 0, "oxygens_with_two_or_more_hydrogens": 0, "quench_ps": 15.0, "structure_from_learned_potential": {"lattice_angstrom": [[11.0, 0.0, 0.0], [-5.5, 9.526, 0.0], [0.0, 0.0, 27.219]], "sites_fractional": [["Mo", 0.1719, 0.6609, 0.0537], ["S", 0.8386, 0.3278, 0.9966], ["S", 0.8385, 0.3271, 0.1109], ["Mo", 0.3382, 0.9945, 0.0536], ["S", 0.0051, 0.6609, 0.9968], ["S", 0.0056, 0.6612, 0.1109], ["Mo", 0.1718, 0.1607, 0.0534], ["S", 0.8402, 0.8274, 0.9967], ["S", 0.8388, 0.8282, 0.1107], ["Mo", 0.3383, 0.4939, 0.0533], ["S", 0.006, 0.1618, 0.9963], ["S", 0.0053, 0.161, 0.1106], ["Mo", 0.5054, 0.8281, 0.053], ["S", 0.171, 0.4934, 0.9966], ["S", 0.1718, 0.4941, 0.1107], ["Mo", 0.5055, 0.3276, 0.0536], ["S", 0.1721, 0.9944, 0.9966], ["S", 0.1726, 0.9955, 0.1108], ["Mo", 0.6726, 0.6605, 0.0535], ["S", 0.3389, 0.3275, 0.9963], ["S", 0.3379, 0.328, 0.1104], ["Mo", 0.8391, 0.9945, 0.0532], ["S", 0.5056, 0.6606, 0.9961], ["S", 0.5056, 0.6617, 0.1103], ["Mo", 0.6722, 0.1611, 0.0535], ["S", 0.338, 0.8282, 0.9964], ["S", 0.3392, 0.8284, 0.1106], ["Mo", 0.8388, 0.4936, 0.0539], ["S", 0.5054, 0.1607, 0.9969], ["S", 0.5052, 0.1608, 0.1107], ["Mo", 0.0065, 0.8284, 0.0539], ["S", 0.673, 0.4938, 0.9968], ["S", 0.6725, 0.4943, 0.1107], ["Mo", 0.0046, 0.3272, 0.0537], ["S", 0.6722, 0.9949, 0.996], ["S", 0.6721, 0.9943, 0.1099], ["O", 0.0387, 0.9057, 0.419], ["O", 0.7365, 0.9289, 0.6048], ["O", 0.6467, 0.2858, 0.2292], ["B", 0.4952, 0.2355, 0.6341], ["O", 0.4151, 0.5159, 0.3319], ["O", 0.8671, 0.7993, 0.6674], ["O", 0.5036, 0.0714, 0.8247], ["B", 0.1952, 0.7013, 0.3017], ["Ti", 0.8944, 0.724, 0.7196], ["O", 0.5203, 0.5681, 0.4729], ["B", 0.1083, 0.8705, 0.4527], ["O", 0.5518, 0.9301, 0.3827], ["O", 0.3684, 0.1255, 0.37], ["B", 0.0826, 0.6212, 0.774], ["O", 0.6044, 0.9878, 0.7678], ["O", 0.358, 0.296, 0.4197], ["B", 0.5254, 0.8191, 0.684], ["B", 0.3724, 0.1976, 0.7575], ["B", 0.2144, 0.9224, 0.5989], ["O", 0.851, 0.9939, 0.889], ["B", 0.8266, 0.2551, 0.6204], ["O", 0.8175, 0.3732, 0.6112], ["O", 0.5973, 0.7459, 0.6854], ["O", 0.2007, 0.9902, 0.3091], ["O", 0.1083, 0.6107, 0.8217], ["O", 0.6475, 0.9929, 0.2227], ["O", 0.3162, 0.3077, 0.5237], ["B", 0.6591, 0.0322, 0.3555], ["O", 0.2106, 0.8056, 0.6185], ["O", 0.6055, 0.3535, 0.4631], ["B", 0.9289, 0.4928, 0.7128], ["O", 0.2592, 0.6365, 0.8879], ["O", 0.8335, 0.5303, 0.4939], ["O", 0.4043, 0.9138, 0.5046], ["O", 0.9649, 0.3948, 0.7101], ["B", 0.1338, 0.9954, 0.7379], ["B", 0.5274, 0.4941, 0.3393], ["O", 0.4145, 0.5102, 0.2271], ["O", 0.1657, 0.9908, 0.6275], ["B", 0.699, 0.9668, 0.7931], ["O", 0.61, 0.7561, 0.2849], ["O", 0.0755, 0.1024, 0.5757], ["O", 0.3566, 0.8844, 0.7712], ["O", 0.8291, 0.0182, 0.7731], ["O", 0.5742, 0.9413, 0.6589], ["B", 0.4108, 0.8651, 0.3757], ["O", 0.7153, 0.1316, 0.6082], ["B", 0.7396, 0.8758, 0.8706], ["B", 0.4865, 0.9808, 0.7877], ["B", 0.5754, 0.6435, 0.7207], ["O", 0.117, 0.5518, 0.4261], ["O", 0.344, 0.9111, 0.3446], ["O", 0.522, 0.6491, 0.765], ["O", 0.4296, 0.0885, 0.24], ["O", 0.5545, 0.3588, 0.6545], ["B", 0.8539, 0.0244, 0.3998], ["O", 0.4828, 0.3139, 0.7393], ["B", 0.5072, 0.4067, 0.6985], ["O", 0.6616, 0.6, 0.3319], ["B", 0.5008, 0.2302, 0.2284], ["B", 0.0046, 0.1317, 0.4743], ["O", 0.9511, 0.1275, 0.429], ["B", 0.2343, 0.7108, 0.5949], ["B", 0.1404, 0.8891, 0.2734], ["O", 0.6577, 0.8914, 0.8358], ["O", 0.6259, 0.5542, 0.7103], ["O", 0.4358, 0.3059, 0.2204], ["B", 0.4411, 0.629, 0.4815], ["B", 0.6935, 0.4382, 0.4979], ["B", 0.9847, 0.9887, 0.5477], ["O", 0.9422, 0.5665, 0.7567], ["O", 0.7941, 0.575, 0.6023], ["O", 0.2992, 0.6802, 0.282], ["O", 0.8429, 0.8093, 0.7667], ["O", 0.1556, 0.3702, 0.6869], ["O", 0.8259, 0.698, 0.4404], ["O", 0.959, 0.0083, 0.5], ["O", 0.6235, 0.6287, 0.5822], ["O", 0.1309, 0.6356, 0.3452], ["O", 0.2451, 0.9597, 0.4638], ["B", 0.4187, 0.809, 0.5252], ["O", 0.8176, 0.8864, 0.402], ["B", 0.1735, 0.5399, 0.4694], ["Ti", 0.451, 0.3789, 0.4758], ["O", 0.6405, 0.5111, 0.886], ["B", 0.6734, 0.5409, 0.5751], ["O", 0.9453, 0.2614, 0.6393], ["B", 0.0257, 0.3431, 0.677], ["O", 0.9132, 0.8551, 0.5654], ["O", 0.1773, 0.6743, 0.7375], ["O", 0.2329, 0.9505, 0.5492], ["Ti", 0.7725, 0.787, 0.6103], ["O", 0.2704, 0.0928, 0.7292], ["B", 0.296, 0.941, 0.5079], ["B", 0.2319, 0.6202, 0.8392], ["O", 0.0456, 0.0402, 0.756], ["O", 0.1424, 0.7657, 0.2731], ["O", 0.1902, 0.4026, 0.5638], ["O", 0.3214, 0.6134, 0.8062], ["O", 0.3543, 0.7458, 0.5683], ["O", 0.3325, 0.738, 0.3978], ["O", 0.4775, 0.2158, 0.883], ["B", 0.6766, 0.9993, 0.6243], ["O", 0.6398, 0.5364, 0.2239], ["O", 0.0405, 0.7424, 0.4763], ["O", 0.1032, 0.521, 0.5126], ["Ti", 0.4237, 0.6189, 0.2793], ["O", 0.6208, 0.4359, 0.5408], ["B", 0.154, 0.1049, 0.6157], ["B", 0.4476, 0.6153, 0.8074], ["B", 0.4464, 0.1529, 0.8377], ["B", 0.1436, 0.4943, 0.5573], ["O", 0.2224, 0.222, 0.6432], ["O", 0.6339, 0.0995, 0.318], ["B", 0.6126, 0.6124, 0.8723], ["O", 0.7932, 0.068, 0.3653], ["O", 0.3637, 0.178, 0.8079], ["B", 0.1934, 0.6402, 0.3889], ["B", 0.7054, 0.7216, 0.3053], ["O", 0.3868, 0.4226, 0.6879], ["B", 0.197, 0.3158, 0.5283], ["B", 0.3044, 0.0115, 0.3411], ["O", 0.7108, 0.7468, 0.8863], ["O", 0.8793, 0.5438, 0.6761], ["B", 0.4977, 0.4503, 0.2227], ["B", 0.8991, 0.6548, 0.4696], ["Ti", 0.6032, 0.1087, 0.2542], ["O", 0.0761, 0.9174, 0.2357], ["B", 0.3158, 0.776, 0.738], ["O", 0.5041, 0.3629, 0.3488], ["B", 0.8937, 0.8302, 0.4204], ["B", 0.2553, 0.3372, 0.6712], ["O", 0.0781, 0.855, 0.7278], ["O", 0.0924, 0.259, 0.4936], ["B", 0.8298, 0.4925, 0.6284], ["O", 0.3014, 0.5478, 0.4697], ["O", 0.4468, 0.1216, 0.6136], ["O", 0.8456, 0.8032, 0.3001], ["O", 0.3961, 0.7609, 0.7043], ["O", 0.1377, 0.5703, 0.5974], ["B", 0.9058, 0.9541, 0.766], ["O", 0.4956, 0.7604, 0.5012], ["B", 0.4062, 0.2611, 0.379], ["O", 0.4898, 0.582, 0.8494], ["H", 0.8786, 0.8837, 0.279], ["H", 0.0329, 0.84, 0.2131], ["H", 0.6876, 0.4825, 0.2248], ["H", 0.655, 0.9163, 0.2372], ["H", 0.1861, 0.6393, 0.9065], ["H", 0.5675, 0.4152, 0.8795], ["H", 0.5333, 0.19, 0.9029], ["H", 0.9008, 0.9739, 0.9138]]}, "structure_after_r2scan": {"lattice_angstrom": [[11.0, 0.0, 0.0], [-5.5, 9.526, 0.0], [0.0, 0.0, 27.219]], "sites_fractional": [["Mo", 0.2255, 0.6467, 0.0555], ["S", 0.892, 0.3135, 0.9982], ["S", 0.8919, 0.3131, 0.1131], ["Mo", 0.3915, 0.9797, 0.0557], ["S", 0.0588, 0.6466, 0.9981], ["S", 0.0591, 0.647, 0.113], ["Mo", 0.2253, 0.1468, 0.0556], ["S", 0.8925, 0.8132, 0.9982], ["S", 0.8917, 0.8132, 0.1127], ["Mo", 0.3919, 0.4806, 0.0553], ["S", 0.0591, 0.1471, 0.998], ["S", 0.0585, 0.1465, 0.113], ["Mo", 0.5589, 0.8138, 0.0553], ["S", 0.2248, 0.4797, 0.9982], ["S", 0.2253, 0.4801, 0.1129], ["Mo", 0.5592, 0.3142, 0.0553], ["S", 0.2253, 0.9803, 0.9982], ["S", 0.2254, 0.9803, 0.1131], ["Mo", 0.725, 0.6464, 0.0553], ["S", 0.3919, 0.3135, 0.9981], ["S", 0.3924, 0.3142, 0.1125], ["Mo", 0.8923, 0.9803, 0.0552], ["S", 0.5583, 0.6468, 0.9979], ["S", 0.5586, 0.6476, 0.1126], ["Mo", 0.7257, 0.1464, 0.0556], ["S", 0.3919, 0.8138, 0.9981], ["S", 0.392, 0.8131, 0.1129], ["Mo", 0.892, 0.4801, 0.0557], ["S", 0.5589, 0.1465, 0.9984], ["S", 0.5587, 0.1468, 0.1127], ["Mo", 0.0592, 0.8137, 0.0556], ["S", 0.7263, 0.4803, 0.9982], ["S", 0.7255, 0.4805, 0.1129], ["Mo", 0.0586, 0.3133, 0.0556], ["S", 0.7255, 0.9803, 0.9978], ["S", 0.7263, 0.9798, 0.1125], ["O", 0.0073, 0.9187, 0.4182], ["O", 0.7391, 0.9442, 0.6068], ["O", 0.5993, 0.2848, 0.2306], ["B", 0.4925, 0.2341, 0.6315], ["O", 0.4024, 0.5421, 0.3332], ["O", 0.8783, 0.8137, 0.669], ["O", 0.5125, 0.0607, 0.8258], ["B", 0.1602, 0.7086, 0.3023], ["Ti", 0.9198, 0.7398, 0.7182], ["O", 0.4959, 0.5702, 0.4701], ["B", 0.0775, 0.8801, 0.4505], ["O", 0.5126, 0.9433, 0.3831], ["O", 0.3583, 0.1541, 0.355], ["B", 0.0938, 0.6255, 0.7748], ["O", 0.6094, 0.9632, 0.773], ["O", 0.3276, 0.3011, 0.4115], ["B", 0.5328, 0.8229, 0.6845], ["B", 0.391, 0.2069, 0.7567], ["B", 0.2019, 0.9331, 0.5985], ["O", 0.8706, 0.9416, 0.8845], ["B", 0.8358, 0.268, 0.623], ["O", 0.8341, 0.3886, 0.6113], ["O", 0.6109, 0.7553, 0.6839], ["O", 0.1614, 0.9974, 0.3071], ["O", 0.1235, 0.6139, 0.8219], ["O", 0.5938, 0.989, 0.2125], ["O", 0.2879, 0.3094, 0.5184], ["B", 0.6218, 0.0364, 0.3543], ["O", 0.198, 0.818, 0.6197], ["O", 0.569, 0.3554, 0.4671], ["B", 0.9387, 0.5018, 0.7142], ["O", 0.2766, 0.6328, 0.8868], ["O", 0.8043, 0.5362, 0.4891], ["O", 0.3682, 0.9071, 0.4978], ["O", 0.9705, 0.4009, 0.7116], ["B", 0.1512, 0.0108, 0.7367], ["B", 0.5185, 0.5254, 0.3387], ["O", 0.3801, 0.519, 0.2292], ["O", 0.1603, 0.0079, 0.6267], ["B", 0.7065, 0.9456, 0.7982], ["O", 0.5802, 0.7742, 0.281], ["O", 0.0656, 0.1145, 0.5743], ["O", 0.3676, 0.8893, 0.7674], ["O", 0.8399, 0.0112, 0.78], ["O", 0.5783, 0.9499, 0.6633], ["B", 0.3712, 0.8754, 0.3763], ["O", 0.7169, 0.1467, 0.6152], ["B", 0.7464, 0.8315, 0.8694], ["B", 0.496, 0.9712, 0.7886], ["B", 0.5876, 0.6478, 0.7177], ["O", 0.0861, 0.5534, 0.426], ["O", 0.3, 0.9189, 0.3466], ["O", 0.5375, 0.6526, 0.7625], ["O", 0.3853, 0.0869, 0.2428], ["O", 0.5564, 0.355, 0.6537], ["B", 0.8154, 0.033, 0.4017], ["O", 0.502, 0.3258, 0.7404], ["B", 0.5164, 0.4101, 0.6977], ["O", 0.6497, 0.6338, 0.3289], ["B", 0.4542, 0.2305, 0.234], ["B", 0.9685, 0.1364, 0.4767], ["O", 0.9062, 0.1331, 0.4334], ["B", 0.2277, 0.7278, 0.5957], ["B", 0.1038, 0.8945, 0.2717], ["O", 0.6642, 0.8597, 0.8383], ["O", 0.6338, 0.5578, 0.705], ["O", 0.3889, 0.3077, 0.2314], ["B", 0.4144, 0.6294, 0.4779], ["B", 0.6671, 0.4435, 0.4998], ["B", 0.9697, 0.9976, 0.5484], ["O", 0.9536, 0.5754, 0.7581], ["O", 0.8017, 0.5857, 0.6045], ["O", 0.271, 0.6964, 0.284], ["O", 0.8662, 0.8115, 0.7689], ["O", 0.1631, 0.3777, 0.6901], ["O", 0.7949, 0.7077, 0.4384], ["O", 0.9311, 0.0141, 0.5021], ["O", 0.6272, 0.6371, 0.5877], ["O", 0.0952, 0.638, 0.3451], ["O", 0.2135, 0.9699, 0.4627], ["B", 0.394, 0.814, 0.5221], ["O", 0.7847, 0.8965, 0.4015], ["B", 0.1514, 0.546, 0.4677], ["Ti", 0.4153, 0.3792, 0.4687], ["O", 0.5878, 0.4586, 0.8955], ["B", 0.6768, 0.5487, 0.5794], ["O", 0.9538, 0.2702, 0.6408], ["B", 0.0334, 0.3502, 0.6789], ["O", 0.9077, 0.8653, 0.5674], ["O", 0.1848, 0.6767, 0.7371], ["O", 0.2139, 0.9545, 0.5483], ["Ti", 0.7719, 0.7991, 0.6144], ["O", 0.2848, 0.1138, 0.7266], ["B", 0.2671, 0.9432, 0.5049], ["B", 0.249, 0.6247, 0.8382], ["O", 0.0603, 0.0474, 0.7581], ["O", 0.1044, 0.7703, 0.2739], ["O", 0.1757, 0.413, 0.5623], ["O", 0.3422, 0.6298, 0.8039], ["O", 0.3485, 0.7705, 0.569], ["O", 0.2951, 0.7477, 0.3984], ["O", 0.4358, 0.1607, 0.8871], ["B", 0.6799, 0.0125, 0.6284], ["O", 0.5978, 0.531, 0.2174], ["O", 0.0112, 0.7492, 0.4721], ["O", 0.0958, 0.5414, 0.5132], ["Ti", 0.3945, 0.6337, 0.2796], ["O", 0.6175, 0.4409, 0.5467], ["B", 0.1504, 0.1217, 0.613], ["B", 0.4585, 0.613, 0.804], ["B", 0.4422, 0.1301, 0.8388], ["B", 0.135, 0.5096, 0.5572], ["O", 0.2257, 0.2436, 0.6372], ["O", 0.5992, 0.0888, 0.3119], ["B", 0.5903, 0.5696, 0.8733], ["O", 0.7551, 0.0773, 0.3674], ["O", 0.3808, 0.1741, 0.806], ["B", 0.1584, 0.6451, 0.3888], ["B", 0.6837, 0.7522, 0.3016], ["O", 0.3922, 0.4219, 0.6895], ["B", 0.1714, 0.3204, 0.5268], ["B", 0.2723, 0.0254, 0.3364], ["O", 0.7037, 0.6987, 0.8849], ["O", 0.8933, 0.556, 0.6772], ["B", 0.4567, 0.4517, 0.2251], ["B", 0.869, 0.6619, 0.4658], ["Ti", 0.5605, 0.1048, 0.2497], ["O", 0.0452, 0.922, 0.2321], ["B", 0.3241, 0.7762, 0.7364], ["O", 0.5018, 0.3973, 0.3492], ["B", 0.8621, 0.8408, 0.419], ["B", 0.2616, 0.3459, 0.6714], ["O", 0.102, 0.8724, 0.7249], ["O", 0.0596, 0.2647, 0.4951], ["B", 0.8422, 0.5055, 0.6292], ["O", 0.2759, 0.5464, 0.4644], ["O", 0.4398, 0.1228, 0.6088], ["O", 0.8226, 0.8417, 0.2962], ["O", 0.4015, 0.754, 0.7033], ["O", 0.1352, 0.5861, 0.5979], ["B", 0.9229, 0.9556, 0.77], ["O", 0.4654, 0.7587, 0.4985], ["B", 0.3911, 0.2829, 0.3713], ["O", 0.4843, 0.5531, 0.8429], ["H", 0.8526, 0.9177, 0.2733], ["H", 0.0015, 0.843, 0.2101], ["H", 0.6426, 0.4741, 0.2201], ["H", 0.6076, 0.9178, 0.2287], ["H", 0.2039, 0.6321, 0.9067], ["H", 0.5096, 0.3666, 0.8879], ["H", 0.4851, 0.1312, 0.909], ["H", 0.9169, 0.9146, 0.9086]]}, "definitions": "The barrier for holes is the channel's valence edge less the insulator's, and that for electrons is the insulator's conduction edge less the channel's. By our own rule, the glass's valence edge passes over one filled level for every 20 anions, which in oxides usually puts it 0.2 to 0.7 eV under the highest, and with nitrogen can put it further. Its conduction edge passes over up to as many empty levels that are spread over fewer than ten atoms.", "run_times": ["r²SCAN and HSE06 on the channel in our DFT code, 2 runs (3 to 12 atoms): 8 to 30 s each on 16 vCPUs (AMD EPYC, Intel Xeon).", "melt, quench and vibrations of the glass with PET-MAD, 6 runs (130 atoms): 2,050 to 2,421 s each on 4 vCPUs (Intel Xeon).", "r²SCAN relaxation of the glass in our DFT code, 6 runs (130 atoms): 234 to 874 s each on 16 vCPUs (AMD EPYC).", "levels of the glass in our DFT code, once with HSE06 and twice with dielectric-dependent PBE0, 6 runs (130 atoms): 256 to 439 s each on 16 vCPUs (AMD EPYC).", "melt and quench of the film with PET-MAD, 16 runs (152 atoms): 2,511 to 3,055 s each on 4 vCPUs (AMD EPYC).", "relaxation of the sheet on the film with PET-MAD and D3, 16 runs (188 atoms): 616 to 870 s each on 4 vCPUs (AMD EPYC).", "r²SCAN+rVV10 relaxation of the stack in our DFT code, 16 runs (188 atoms): 75 to 127 s each on 16 vCPUs (AMD EPYC, Intel Xeon)."]}